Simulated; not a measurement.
{"material": "amorphous Si₄₆Ge₂₉Al₁₃B₁₂ oxide", "nominal_atomic_percent": {"Al": 4.52, "B": 4.17, "Ge": 10.09, "O": 65.22, "Si": 16.0}, "how_its_cells_were_made": "The learned potential PET-MAD-S 1.6 cooled 6 melts of about 100 atoms (starting temperature 3900 to 4500 K) at 110 to 120 K/ps, with its pressure corrected to DFT's, to 45% of their starting temperature, and then to 300 K in a few ps. VASP, in r²SCAN+rVV10 without spin, then relaxed each glass's atoms and volume at 0 K. Springs kept the hot anions from pairing. So fast a quench leaves more disorder than a real glass has, and the composition may really crystallise or unmix.", "cell": "Number 5 of 6. One cell's values scatter about the glass's.", "atoms_in_the_cell": {"Al": 5, "B": 5, "Ge": 10, "O": 67, "Si": 16}, "structure": {"method": "A learned potential's quench, last relaxed in r²SCAN+rVV10 by our DFT code.", "cubic_cell_side_angstrom": 11.419, "positions_angstrom": {"Al": [[3.25, 4.23, 8.63], [0.83, 8.16, 5.08], [6.72, 0.33, 3.31], [2.92, 7.04, 8.75], [9.38, 8.22, 6.86]], "B": [[6.98, 6.33, 6.68], [9.82, 4.69, 0.93], [11.34, 10.01, 11.38], [5.54, 4.81, 1.78], [4.14, 9.57, 9.29]], "Ge": [[5.19, 6.43, 4.19], [9.38, 0.48, 3.07], [11.28, 3.04, 2.56], [8.01, 2.04, 8.14], [4.94, 2.98, 3.78], [2.46, 11.21, 11.08], [2.42, 1.43, 2.28], [8.53, 9.37, 0.51], [6.09, 3.08, 11.12], [2.61, 5.94, 5.91]], "O": [[1.29, 7.44, 8.84], [7.96, 7.24, 6.75], [4.46, 3.66, 10.78], [6.46, 6.76, 2.93], [0.95, 10.79, 0.46], [10.7, 3.13, 6.34], [10.77, 6.84, 10.48], [9.04, 1.23, 11.01], [10.17, 8.24, 8.36], [7.02, 8.8, 4.48], [2.22, 0.88, 9.74], [4.97, 9.76, 6.05], [0.16, 9.35, 10.23], [6.37, 1.43, 0.05], [0.35, 7.17, 3.68], [4.07, 8.29, 8.87], [1.02, 9.84, 4.99], [9.8, 2.15, 2.87], [3.27, 0.6, 1.0], [4.82, 0.94, 6.8], [8.23, 0.29, 4.57], [10.76, 10.89, 3.24], [10.71, 4.56, 1.94], [8.98, 7.13, 3.67], [7.01, 11.05, 6.86], [6.46, 4.02, 1.14], [1.26, 4.84, 6.05], [4.57, 3.27, 8.08], [7.9, 8.85, 2.03], [1.82, 3.33, 8.81], [0.34, 1.27, 7.94], [8.01, 0.13, 2.1], [3.49, 2.67, 2.89], [7.32, 0.81, 9.14], [3.26, 5.7, 7.56], [6.13, 6.13, 5.63], [4.62, 5.6, 1.1], [3.27, 5.67, 9.97], [8.5, 5.76, 9.63], [10.29, 5.15, 4.78], [5.39, 4.62, 3.15], [4.76, 3.2, 5.48], [0.02, 2.17, 10.35], [2.13, 7.57, 6.03], [9.38, 2.81, 8.88], [10.15, 10.0, 0.66], [6.91, 2.61, 6.95], [3.64, 5.6, 4.57], [9.59, 3.7, 0.01], [8.39, 8.01, 10.87], [6.73, 5.44, 7.73], [5.45, 10.65, 3.62], [4.52, 8.08, 4.13], [5.89, 5.86, 10.23], [1.04, 2.26, 1.56], [3.46, 9.94, 10.45], [9.14, 5.87, 0.8], [9.3, 9.87, 6.26], [0.66, 3.32, 4.07], [9.19, 1.04, 6.95], [7.01, 3.6, 9.68], [7.46, 10.46, 11.09], [10.6, 7.6, 5.73], [6.23, 1.96, 3.39], [11.26, 0.75, 5.39], [1.83, 0.47, 3.6], [4.93, 10.49, 8.62]], "Si": [[1.14, 1.95, 9.2], [10.37, 6.71, 4.34], [9.88, 2.49, 10.43], [7.61, 7.86, 3.26], [5.4, 10.88, 7.12], [11.32, 7.96, 9.41], [4.53, 5.31, 10.93], [7.58, 0.59, 10.74], [5.25, 2.51, 6.87], [0.56, 11.17, 4.31], [8.42, 11.14, 6.12], [5.45, 9.33, 4.55], [7.04, 5.23, 9.27], [9.21, 6.64, 10.79], [0.03, 4.15, 5.31], [10.82, 1.57, 6.68]]}}, "density": {"method": "The volume that VASP's r²SCAN+rVV10 gave after the learned potential's quench.", "known_error": "It was 4% from the measured density (root mean square) in 45 oxide glasses and dense films.", "g_per_cm3": 2.72}, "thermal_conductivity": {"method": "Calculated by the harmonic theory of Allen and Feldman, in r²SCAN+rVV10 without spin, by our plane-wave PAW DFT code. That relaxed the cell's atoms again at its volume, to 0.003 eV/Å, and found its force constants by perturbation theory, at 500 eV and Γ. They were interpolated to 4×4×4 wavevectors, with the long-ranged forces of the Born charges. A mode's diffusivity sums its couplings to the others by the heat flux, and we gave that sum's delta function a Gaussian's standard deviation of 1.4 meV, which is four spacings of the lower half of the modes. The modes have Bose–Einstein statistics, and the structure is frozen at every temperature. Anharmonicity, the long free paths of sound waves, any electrons' heat and a film's interfaces are left out.", "known_error": "It usually reads low, and it failed its check on films. For about 55 bulk oxide glasses at room temperature, it gave a median 0.8 of the measured value, and 0.65 to 1.1 for eight in ten. About a quarter of those were measured as diffusivities, which we multiplied by our own heat capacities. For 19 oxide and nitride films the median was 0.8 too, but that range was 0.5 to 1.6, and it predicted the changes between one laboratory's films no better than assuming none. In–Zn and In–Ga–Zn oxides read 0.45 to 0.75, and no oxide of Hf or Zr could be checked. Other temperatures are nearly unchecked, and the cold values can be much lower still, as Si₃N₄'s was at 100 K.", "at_300_k_w_per_m_k": 0.651, "along_x_y_and_z_at_300_k_w_per_m_k": [0.656, 0.702, 0.593], "by_temperature_w_per_m_k": {"100 K": 0.365, "150 K": 0.481, "200 K": 0.557, "250 K": 0.611, "300 K": 0.651, "400 K": 0.706, "500 K": 0.741, "600 K": 0.764}}, "dielectric_response": {"method": "Perturbation theory in r²SCAN+rVV10 by our DFT code, on a shifted 2×2×2 mesh, with the ions' part from the harmonic modes at Γ. One soft mode can dominate that part in a cell.", "known_error": "These weren't themselves checked against measurements. In 356 oxide cells both constants were a median 2% above those of a method in VASP, whose static constant erred by about 25% against measured oxides. That one was 1.6 to 1.8 times too high for five of nine films with much La or Zr, and only 0.4 to 0.6 of the four highest measured constants, those of Nb₂O₅, SrTa₂O₆, LaLuO₃ and a bismuth borate.", "electronic_dielectric_constant": 2.35, "static_dielectric_constant": 5.28, "mean_born_charges_e": {"Al": 2.72, "B": 2.34, "Ge": 3.29, "O": -1.63, "Si": 3.2}}, "run_times": ["r²SCAN+rVV10 relaxation, perturbation theory with a field and Allen–Feldman sums in our DFT code (103 atoms): 495 s on 16 vCPUs (AMD EPYC)."]}